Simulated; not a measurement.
{"formula": "Ba2TiS4", "space_group": "Pnma", "property": "Seebeck coefficient against doping and temperature", "of": {"carriers": "electrons"}, "method": {"name": "Boltzmann equation at a constant relaxation time, on HSE06's bands with spin–orbit coupling, as our own script fitted them to its levels and r²SCAN's", "program": "The DFT code and BoltzTraP2 26.3.1", "known_error": "In our only tests with gaps over 1 eV in r²SCAN, on three oxides and TiCoSb, whose gaps reach 2.2 eV, it fell short of all 14 measured coefficients, typically by a third. Our checks add no k-points between the lines that a note describes, so a value can occasionally be off by several times what they show, above all where many bands cross near an edge, as in a supercell."}, "notes": ["Each mass is that of one parabolic band with as many electrons and the same conductivity or Seebeck coefficient.", "The values without an axis are for grains of all orientations side by side.", "While one sign of carrier conducts, the coefficient depends on how the relaxation time changes with energy, and not on its length. The second set of values has scattering in proportion to the density of states, which in doped crystals missed measurements by more, nearly always falling short, and sometimes had the wrong sign.", "The highest power factor is sought among the dopings of 10¹⁷ to 10²¹ per cm³ that give the coefficient the carriers' own sign, and leave the Fermi level within 0.5 eV of the gap.", "Doping only moves the Fermi level in the static crystal's bands, which is crude at 10²¹ per cm³. Phonon drag and polarons are left out, and whether the crystal can be so doped or so heated isn't calculated.", "The remaining notes are on the crystal's structure and ground state.", "The gap in r²SCAN+rVV10 is typically 20 to 30% too narrow, by our tests."], "caution": "The crystal's structure or ground state is in some doubt; see the notes after the results.", "structure": {"cell": {"a": 9.083, "b": 6.815, "c": 12.329}, "sites": [["Ba", "4c", 0.0246, 0.25, 0.1734], ["Ba", "4c", 0.367, 0.25, 0.9168], ["Ti", "4c", 0.2721, 0.25, 0.5737], ["S", "4c", 0.0187, 0.25, 0.9067], ["S", "4c", 0.1927, 0.25, 0.4009], ["S", "8d", 0.1672, 0.5096, 0.6503]], "relaxed_in": "r²SCAN+rVV10", "starting_structure": "a measured one from the Crystallography Open Database"}, "values": {"net_doping_per_cm3": [1e+18, 1e+19, 1e+20, 1e+21], "seebeck_coefficient_microvolt_per_K": {"300 K": [-457, -263, -103, -49], "600 K": [-565, -369, -189, -84], "900 K": [-650, -452, -264, -121]}, "seebeck_coefficient_with_scattering_by_density_of_states_microvolt_per_K": {"300 K": [-400, -208, -54, 50], "600 K": [-491, -294, -110, 35], "900 K": [-560, -362, -170, -3]}, "seebeck_coefficient_by_axis_microvolt_per_K": {"a": {"300 K": [-463, -270, -111, -47], "600 K": [-574, -377, -196, -76], "900 K": [-652, -454, -264, -112]}, "b": {"300 K": [-450, -256, -92, -53], "600 K": [-551, -355, -174, -100], "900 K": [-645, -448, -262, -142]}, "c": {"300 K": [-454, -260, -101, -51], "600 K": [-565, -368, -190, -85], "900 K": [-649, -452, -263, -117]}}, "conductivity_over_relaxation_time_1e18_per_ohm_m_s": {"300 K": [0.034, 0.34, 3.0, 14], "600 K": [0.026, 0.26, 2.3, 12], "900 K": [0.017, 0.17, 1.6, 9.6]}, "conductivity_over_relaxation_time_by_axis_1e18_per_ohm_m_s": {"a": {"300 K": [0.044, 0.43, 4.1, 21], "600 K": [0.036, 0.35, 3.2, 18], "900 K": [0.024, 0.24, 2.2, 14]}, "b": {"300 K": [0.03, 0.29, 2.4, 7.4], "600 K": [0.021, 0.2, 1.7, 7.7], "900 K": [0.013, 0.13, 1.2, 6.9]}, "c": {"300 K": [0.03, 0.29, 2.5, 12], "600 K": [0.022, 0.22, 1.9, 10], "900 K": [0.014, 0.14, 1.3, 8.2]}}, "fermi_level_above_the_conduction_band_bottom_eV": {"300 K": [-0.07, -0.01, 0.09, 0.27], "600 K": [-0.21, -0.09, 0.05, 0.23], "900 K": [-0.4, -0.22, -0.03, 0.19]}, "conductivity_mass_in_electron_masses": {"300 K": [0.82, 0.83, 0.94, 2.1], "600 K": [1.1, 1.1, 1.2, 2.4], "900 K": [1.6, 1.7, 1.8, 2.9]}, "seebeck_mass_in_electron_masses": {"300 K": [0.75, 0.76, 0.81, 1.7], "600 K": [0.87, 0.88, 0.94, 1.5], "900 K": [1.1, 1.1, 1.2, 1.5]}, "highest_power_factor_over_relaxation_time_1e10_W_per_m_K2_s": {"300 K": null, "600 K": 8.8, "900 K": 15}, "doping_at_that_power_factor_per_cm3": {"300 K": null, "600 K": 2e+20, "900 K": 5e+20}, "seebeck_coefficient_at_that_power_factor_microvolt_per_K": {"300 K": null, "600 K": -136, "900 K": -152}, "gap_of_these_bands_eV": 2.95}, "ground_state": {"method": "r²SCAN+rVV10", "program": "dft", "energy_above_hull_meV_per_atom": 0, "magnetic_order": "none"}, "notes_on_the_results": {"notes": ["The bands are r²SCAN's, corrected by a fit to HSE06's own levels at 47 k-points. Near the edges the fit misses a point that is left out of it by about 9 meV, on average.", "The bands have a gap of 2.95 eV, against a gap of 2.42 eV in r²SCAN with spin–orbit coupling.", "The sums count the calculated bands' states within 1.2 eV of the band edges, with BoltzTraP2's limit on the Fermi function's argument (fd._FD_XMAX) set to 60. For the second set, our script finds the mean squared velocity at each energy in bins of 0.005 meV, on up to eight randomly shifted k-meshes.", "BoltzTraP2 interpolated the bands from 351 k-points that symmetry leaves distinct, and misses further points near the edges by about 3 meV. The crystal's lattice planes lie up to 12.3 Å apart, so each k-point near a band edge was put on a line of 16 across the zone, at right angles to those planes. As a check, the sums were repeated with lines of half as many, and with a Fourier series that is smoother from one line to the next, each time with other random shifts. That changes the given tables of Seebeck coefficients and conductivities by 5% or less, with a coefficient's size taken as at least 86 μV/K and at most 500. Any that it changes by over 5%, or doesn't give, is null, as is an axis's coefficient wherever its conductivity is. So is any mass or power factor that rests on one, or itself changes by over 10%, or whose best doping isn't settled.", "The remaining notes are on the crystal's structure and ground state.", "Learned potentials relaxed some other structures of this formula and put them higher, and DFT didn't calculate them, so one may still be lower."]}, "run_times": {"this_property": ["r²SCAN single point (28 atoms, 18 k-points): 20 s on 4 vCPUs (AMD EPYC).", "r²SCAN single point (28 atoms, 48 k-points): 13 s on 16 vCPUs (AMD EPYC).", "r²SCAN single point with band energies, 2 runs (28 atoms, 18 k-points): 13 s (bands at 19 k-points) and 23 s (bands at 44 k-points) on 16 vCPUs (AMD EPYC).", "r²SCAN+SOC single point with band energies, 6 runs (28 atoms, 18 k-points): from 23 s (bands at 8 k-points) to 1.9 min (bands at 63 k-points) on 16 vCPUs (AMD EPYC), summing to 5.1 min.", "Gaussian-process model of a hybrid's correction to the bands, 4 runs: 1 to 3 s each on 4 vCPUs (AMD EPYC), summing to 7 s.", "HSE06+SOC single point with band energies, 7 runs (28 atoms, 8 k-points, bands at 6 k-points, light settings): 2.6 to 3.6 min each on 32 vCPUs (AMD EPYC), summing to 22 min.", "r²SCAN+SOC single point with band energies, 5 runs (28 atoms, 18 k-points): from 1.8 min (bands at 51 k-points) to 6.2 min (bands at 50 k-points) on 16 vCPUs (Intel Xeon), summing to 18 min.", "BoltzTraP2, band interpolation and Boltzmann transport, 3 runs (28 atoms, 30 bands): from 20 s (189 irreducible k-points) to 31 s (351 irreducible k-points) on 4 vCPUs (Intel Xeon), summing to 74 s.", "Together these used 18 vCPU-hours."]}}